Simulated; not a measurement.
{"formula": "Lu3U2O10", "space_group": "C2/m", "property": "electric field gradients and quadrupole couplings", "method": {"name": "r²SCAN+U (U = 1 eV on uranium)", "program": "dft", "known_error": "In our tests on 74 crystals, none a known magnet or with a U, 83 quadrupole couplings lay typically 10% from the measured ones, but small ones can be far off, and in four salts with nearly degenerate d orbitals Fe's Mössbauer splittings were mostly 1.6 to 3 times too large."}, "notes": ["The gradients are for atoms at rest. Vzz is the tensor's principal value of largest size. A coupling is the size of eQVzz/h, for the isotope's tabulated quadrupole moment Q (Stone, IAEA, INDC(NDS)-0833, 2021). A site's number counts its element's sites in the structure's order.", "Spin–orbit coupling is left out, which can move the gradients at and beside Lu and U. In our tests it moved some heavy elements' by next to nothing, and Bi's in Bi₂Se₃ by over half.", "The gradients are those of the magnetic state, whose order, uneven filling of the orbitals or slight distortion can give a site a gradient or an asymmetry that the structure's symmetry forbids. Where it makes a site's atoms differ, the largest is given. An NQR line leaves out the hyperfine field of that order, which would split it.", "The remaining notes are on the crystal's structure and ground state.", "The ground state's moments on uranium are the spins alone, without the orbital moments that spin–orbit coupling brings. The real moments on uranium, and their order, may be quite different, or they may vanish.", "In our tests on UO₂, CeO₂ and CeF₃, the gap in r²SCAN+U was about 1 to 3 eV too narrow (against the measured gaps in Chen and Kaltsoyannis, J. Phys. Chem. C 126, 11426, 2022; Lukens et al., Chemical Science, 2023; and Itoh et al., Journal of Luminescence, 2009).", "r²SCAN+U can choose the wrong magnetic order, or give one to a crystal that really has none."], "caution": "Some of these results are doubtful; see the notes after them.", "structure": {"cell": {"a": 11.578, "b": 5.27, "c": 8.234, "beta": 133.35}, "sites": [["Lu", "2a", 0, 0, 0], ["Lu", "4i", 0.3964, 0, 0.596], ["U", "4i", 0.1987, 0, 0.795], ["O", "4h", 0, 0.2386, 0.5], ["O", "8j", 0.1031, 0.2499, 0.8942], ["O", "8j", 0.2026, 0.2547, 0.2933]], "relaxed_in": "r²SCAN+U (U = 1 eV on uranium)", "starting_structure": "a guess, made by putting other elements into another crystal's structure, and relaxing or resizing it with learned potentials"}, "values": {"sites": {"Lu1": {"Vzz_1e21_V_per_m2": -1.75, "asymmetry": 0.52, "isotope": "175Lu", "quadrupole_coupling_size_MHz": 148, "highest_NQR_line_MHz": 30.8}, "Lu2": {"Vzz_1e21_V_per_m2": 3.07, "asymmetry": 0.83, "isotope": "175Lu", "quadrupole_coupling_size_MHz": 259, "highest_NQR_line_MHz": 51.5}, "U": {"Vzz_1e21_V_per_m2": null}, "O1": {"Vzz_1e21_V_per_m2": 2.51, "asymmetry": 0.68, "Vzz_axis": "at 34° to its shortest bond (to U)", "isotope": "17O", "quadrupole_coupling_size_MHz": 1.55, "highest_NQR_line_MHz": 0.433}, "O2": {"Vzz_1e21_V_per_m2": 2.2, "asymmetry": 0.98, "isotope": "17O", "quadrupole_coupling_size_MHz": 1.36, "highest_NQR_line_MHz": 0.361}, "O3": {"Vzz_1e21_V_per_m2": 1.99, "asymmetry": 0.41, "Vzz_axis": "towards a neighbouring U", "isotope": "17O", "quadrupole_coupling_size_MHz": 1.23, "highest_NQR_line_MHz": 0.359}}}, "ground_state": {"method": "r²SCAN+U", "program": "dft", "energy_above_hull_meV_per_atom": 18, "magnetic_order": "ferromagnetic", "kind_of_order_is_decided_in_this_method": false}, "notes_on_the_results": {"notes": ["In 10²¹ V/m², Vzz comes out as +20.3 (asymmetry 0.28) at U. That isn't given as a value, since the f shell may be partly filled, and this calculation can't be relied on for which of its orbitals are filled.", "By Löwdin's projections, O1's p orbital along the axis of Vzz holds 1.54 electrons, and the two across it 1.64 each on average; O2's p orbital along the axis of Vzz holds 1.55 electrons, and the two across it 1.64 each on average; O3's p orbital along the axis of Vzz holds 1.57 electrons, and the two across it 1.65 each on average. These counts move charge from anions to cations, so they compare only between sites with like neighbours, and to about 0.03 electron. In our tests an imbalance of under 0.2 electron followed the gradient poorly.", "Where the asymmetry is near 1, Vzz's sign and axis say little.", "The remaining notes are on the crystal's structure and ground state.", "The magnetic order is undecided, since the lowest states are too close to rank with confidence.", "The electrons with a U may settle in several states, and this is the lowest that a search found in this cell."]}, "run_times": {"this_property": ["r²SCAN+U single point with electric field gradients (15 atoms, 256 k-points, spin-polarised): 67 s on 16 vCPUs (Intel Xeon).", "r²SCAN+U single point (15 atoms, 256 k-points, spin-polarised): 79 s on 16 vCPUs (Intel Xeon).", "Together these used 39 vCPU-minutes."]}}